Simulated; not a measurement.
{"conductor": "TaAs (TaAs type)", "space_group": "I4_1md (109)", "shape": "a free-standing wire along [100]", "atoms_in_the_bare_cut's_repeat": "TaAs2", "nominal_diameter_nm_at_r²SCAN's_lattice": 0.44, "series": ["The wires of TaAs (TaAs type) along [100]"], "about": "The ballistic conductance counts the channels that are open along the current, with the atoms at rest. It's the most that this perfect periodic structure could pass, with ideal contacts, and isn't a resistivity: a real line conducts far less once it's longer than a mean free path, and roughness can scatter its surface's states most.", "method": "Plane-wave PAW DFT in VASP, in r²SCAN, PBEsol and RPBE, at 450 eV, with the datasets As and Ta_pv, about 11 Å of vacuum and no dipole correction. The structure is r²SCAN's, and in PBEsol and RPBE it's scaled evenly to that method's own bulk volume, without being relaxed again. The self-consistent run, which gives the work function, has a Gaussian smearing of 0.06 eV, and k-points that span 60 Å or more. In its fixed potential we took the bands and their slopes at 101 k-points in r²SCAN, on a mesh that is 7 times as fine near the Fermi level. Our own script then continued each level linearly across its cell of that mesh, found the chemical potential at 300 K, and averaged the number of open channels over the electrons' energies. The bulk's values are calculated likewise, along the same direction, with our tests' finer mesh and shorter step, which may still leave them a few per cent too high. The nominal diameter and cross-section are those of a cylinder that holds the conductor's atoms at the bulk's mean volume for an atom. The excess energy is at 0 K, over as much of the bulk crystal as its atoms make, with the rest as grey As. That is a lower bound, as the conductor may form a richer compound before it can stand beside that element. That element is as each method relaxes it, and with no dispersion its layers can drift far apart, in RPBE above all. 1 fΩ m² is 10⁻¹⁵ Ω m², and one quantum is 77.5 µS.", "structure_found_by": "Of the round cuts of about this diameter through the crystal, we took the one that breaks the fewest bonds for its girth and keeps near the formula, by a count of bonds and not by DFT. It keeps r²SCAN's bulk lattice along its axis, in the shortest repeat. PBEsol relaxed all its atoms, both as cut and from a shaken start with no symmetry. The shaken one ended no lower, to within 4 meV, so r²SCAN then relaxed the other. Longer repeats and other packings weren't searched, so it needn't be the lowest form, and a real wire might reconstruct or break up. r²SCAN's relaxation has 0.1 eV of smearing, and k-points that span 40 Å or more. With those it also tried a start with parallel moments. The cell is 0.087 eV lower with moments, so it was relaxed again with them, and the other methods start from those. Each method's final run also started from larger moments, whose state is taken, with no further relaxation, if it's over 3 meV lower. r²SCAN was also searched again with its final run's settings, from parallel and mixed moments, and the lowest settled state is taken if it's over 3 meV lower, in that method alone and with no further relaxation. Another magnetic order may be lower still.", "tests": "Our sums gave free electrons' exact conductance within 1% in one, two and three dimensions, but they can miscount at a node or a small gap, usually upwards, unless the mesh there is very fine. Several metals' bulk conductances are within about 1% of those that a second code, our DFT code, gave by another method, and CoSi's and CuAl2's within 3%. A finer mesh moved most tested bulks' by at most about 1%. In six wires, of Cu, Ru, Mo, NiAl, CoSi and NbAs, a cutoff of 600 eV, 5 Å more vacuum or denser k-points in the self-consistent run moved r²SCAN's conductance by at most 1.3%, its excess energy by 0.2% and its work function by 0.09 eV (2%). Two other settings matter more. ", "lab_check": "The conductance hasn't been checked against measurements. The work functions missed our check, on 24 clean faces of ten elements, in films of 1.5 nm or more, against Derry, Kern and Worth's recommended values (as arXiv:1902.07811 quotes them). On average r²SCAN's were 0.28 eV (5.9%) off, PBEsol's 0.20 eV (4.2%) and RPBE's 0.41 eV (8.7%), mostly too low, where our mark was 5%. Their changes between faces were 38 to 43% off, against a mark of 35%, though about 89% had the right sign.", "doubts": ["Some of these results are doubtful; see the notes after them."], "results": {"r²SCAN": {"ballistic_conductance_along": {"[100]": {"in_quanta_of_2e2_over_h": 1.99, "per_area_of_the_cross_section_per_fOhm_m2": 1.02, "the_bulk's_per_fOhm_m2": 0.0381, "over_the_bulk's": 26.7, "quanta_with_the_chemical_potential_shifted_by_eV": {"-0.2": 2.13, "-0.1": 2.0, "+0.1": 1.64, "+0.2": 1.11}, "percent_in_the_up_spin": 100, "conductivity_over_the_bulk's_if_all_states_had_one_lifetime": 29.3}}, "density_of_states_at_the_chemical_potential_per_eV_and_atom_of_the_conductor": 0.497, "the_bulk's_density_of_states": 0.0314, "work_function_eV": 4.45, "excess_energy_eV_per_atom": 1.48, "excess_energy_per_nominal_surface_J_m2": 1.5, "moments_in_the_atoms'_spheres_muB": {"least": -0.07, "most": 0.7, "sum": 0.56}}, "PBEsol": {"lengths_scaled_by": 0.994, "ballistic_conductance_along": {"[100]": {"in_quanta_of_2e2_over_h": 1.67, "per_area_of_the_cross_section_per_fOhm_m2": 0.867, "the_bulk's_per_fOhm_m2": 0.0376, "over_the_bulk's": 23.1, "quanta_with_the_chemical_potential_shifted_by_eV": {"-0.2": 2.96, "-0.1": 2.56, "+0.1": 0.963, "+0.2": 0.744}, "percent_in_the_up_spin": 98, "conductivity_over_the_bulk's_if_all_states_had_one_lifetime": 19.6}}, "density_of_states_at_the_chemical_potential_per_eV_and_atom_of_the_conductor": 0.702, "the_bulk's_density_of_states": 0.0321, "work_function_eV": 4.37, "excess_energy_eV_per_atom": 1.627, "excess_energy_per_nominal_surface_J_m2": 1.67, "moments_in_the_atoms'_spheres_muB": {"least": -0.04, "most": 0.66, "sum": 0.58}}, "RPBE": {"lengths_scaled_by": 1.0099, "ballistic_conductance_along": {"[100]": {"in_quanta_of_2e2_over_h": 1.72, "per_area_of_the_cross_section_per_fOhm_m2": 0.863, "the_bulk's_per_fOhm_m2": 0.0378, "over_the_bulk's": 22.9, "quanta_with_the_chemical_potential_shifted_by_eV": {"-0.2": 2.79, "-0.1": 2.12, "+0.1": 0.866, "+0.2": 0.592}, "percent_in_the_up_spin": 100, "conductivity_over_the_bulk's_if_all_states_had_one_lifetime": 20.3}}, "density_of_states_at_the_chemical_potential_per_eV_and_atom_of_the_conductor": 0.71, "the_bulk's_density_of_states": 0.0355, "work_function_eV": 4.24, "excess_energy_eV_per_atom": 1.238, "excess_energy_per_nominal_surface_J_m2": 1.23, "moments_in_the_atoms'_spheres_muB": {"least": -0.06, "most": 0.7, "sum": 0.58}}, "PBEsol+SOC": {"no_result": "It's magnetic in PBEsol, and we added spin–orbit coupling only where there are no moments."}}, "agreement_on_the_conductance_per_area": {"[100]": {"range_across_methods_as_percent_of_their_mean": 17, "it_is": "above the bulk's in every method"}}, "inside_the_wire": {"about": "In r²SCAN. The shares of the conductance along [100] weigh each state by its projections on the atoms' spheres, which favour d orbitals.", "a_bond_joins_atoms_of_the_ideal_cut_within_A": 3.13, "percent_of_the_bulk's_bonds_lost": 56, "mean_change_in_a_bond's_length_percent": -3.3, "widest_distance_across_between_nuclei_A": 2.6, "percent_of_atoms_that_lost_a_bond": 100, "percent_of_the_conductance_on_those": 100}, "structure_in_r²SCAN": {"repeat_A": [[3.4446, 0.0, 0.0]], "currents'_directions": {"[100]": [1.0, 0.0, 0.0]}, "atoms_A": [["Ta", 0.0, 2.856, 6.728], ["As", 1.722, 3.362, 4.946], ["As", 1.722, 4.657, 7.162]], "their_moments_muB": [0.7, -0.07, -0.07]}, "notes_on_the_results": {"doubts": ["The density hadn't fully settled in the relaxation's last step, so the structure and the moments that are listed with it are less sure.", "It has moments in r²SCAN, unlike the bulk in these runs. r²SCAN tends to overestimate a metal's moments, so they may be too large or spurious.", "In PBEsol the conductance changes by over half within 0.1 eV of the chemical potential, so a small error in the levels would move it much."]}, "run_times": ["r²SCAN relaxation of a bulk crystal, in VASP, 3 runs (2 to 4 atoms): 40 to 224 s each on 16 vCPUs (AMD EPYC, Intel Xeon).", "r²SCAN bands of a bulk crystal, in VASP (4 atoms): 4,502 s on 32 vCPUs (Intel Xeon).", "PBEsol relaxation of a bulk crystal, in VASP, 4 runs (2 to 4 atoms): 15 to 116 s each on 16 vCPUs (AMD EPYC, Intel Xeon).", "PBEsol bands of a bulk crystal, in VASP (4 atoms): 2,964 s on 32 vCPUs (AMD EPYC).", "RPBE relaxation of a bulk crystal, in VASP, 3 runs (2 to 4 atoms): 23 to 143 s each on 16 vCPUs (AMD EPYC).", "RPBE bands of a bulk crystal, in VASP (4 atoms): 3,345 s on 32 vCPUs (AMD EPYC).", "PBEsol bands with spin–orbit coupling of a bulk crystal, in VASP (4 atoms): 20,873 s on 32 vCPUs (Intel Xeon).", "PBEsol relaxation of a wire, in VASP, 2 runs (3 atoms): 44 to 88 s each on 16 vCPUs (AMD EPYC, Intel Xeon).", "r²SCAN relaxation of a wire, in VASP, 2 runs (3 atoms): 183 to 239 s each on 16 vCPUs (AMD EPYC).", "r²SCAN single point of a wire, in VASP, 3 runs (3 atoms): 65 to 130 s each on 16 vCPUs (AMD EPYC).", "r²SCAN bands of a wire, in VASP (3 atoms): 315 s on 16 vCPUs (AMD EPYC).", "r²SCAN single point of a bulk crystal, in VASP, 2 runs (2 to 4 atoms): 169 to 220 s each on 16 vCPUs (AMD EPYC).", "r²SCAN relaxation of a bulk crystal, in VASP, which ended unfinished, 2 runs (2 atoms): 318 to 346 s each on 16 vCPUs (AMD EPYC).", "PBEsol bands of a wire, in VASP (3 atoms): 164 s on 16 vCPUs (AMD EPYC).", "PBEsol single point of a wire, in VASP (3 atoms): 32 s on 16 vCPUs (AMD EPYC).", "PBEsol single point of a bulk crystal, in VASP, 2 runs (2 to 4 atoms): 23 to 96 s each on 16 vCPUs (AMD EPYC, Intel Xeon).", "RPBE bands of a wire, in VASP (3 atoms): 228 s on 16 vCPUs (AMD EPYC).", "RPBE single point of a wire, in VASP (3 atoms): 42 s on 16 vCPUs (AMD EPYC).", "RPBE single point of a bulk crystal, in VASP, 2 runs (2 to 4 atoms): 68 to 75 s each on 16 vCPUs (AMD EPYC).", "RPBE relaxation of a bulk crystal, in VASP, which ended unfinished, 4 runs (2 atoms): 115 to 278 s each on 16 vCPUs (AMD EPYC, Intel Xeon)."]}